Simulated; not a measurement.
{"formula": "Y3Sc", "space_group": "Imm2", "property": "Bader charges", "method": {"name": "r²SCAN, with Bader's analysis of the density", "program": "our DFT code", "known_error": "In our tests on over 100 crystals, our DFT code's and VASP's mean charges of an element differed by 0.01 e in the median, and by about 0.3 e at most, in perchlorates, where our DFT code's match a calculation with all the electrons."}, "notes": ["A Bader charge is not an oxidation state: in a salt it's usually smaller, and in an alloy it also counts how the atoms share the space.", "Our own script averages the atoms' charges, and gives any maximum of the density on a bond between two like atoms of a non-metal or metalloid to those atoms.", "Electrons between the atoms, as in an electride, count as an atom's unless the density has a maximum there.", "The remaining notes are on the crystal's structure and ground state.", "r²SCAN can give a metal moments that are too large, or that the real one lacks, and can choose the wrong order."], "caution": "Some of these results are doubtful; see the notes after them.", "structure": {"cell": {"a": 3.566, "b": 11.485, "c": 6.151}, "sites": [["Y", "2a", 0, 0, 0], ["Y", "4d", 0, 0.2447, 0.3401], ["Sc", "2b", 0, 0.5, 0.0091]], "relaxed_in": "r²SCAN", "starting_structure": "a calculated one from the Alexandria database"}, "values": {"mean_charges_e": {"Y": null, "Sc": -0.36}, "mean_basin_volumes_Å3": {"Y": 30.1, "Sc": 32.0}, "electrons_outside_the_atoms_per_formula_unit": null}, "ground_state": {"method": "r²SCAN", "program": "our DFT code", "energy_above_hull_meV_per_atom": 35, "magnetic_order": "ferromagnetic"}, "notes_on_the_results": {"notes": ["The density has maxima away from the nuclei, whose 0.39 electrons per formula unit belong to no atom.", "Some are so faint that a small change of the density could remove them. Y has +0.25 e with them and about +0.14 without, so its charge is not settled.", "The basins leave out 3% of the cell, where the density is under 0.001 electrons per bohr³ or belongs to no atom.", "The remaining notes are on the crystal's structure and ground state.", "Another structure of this formula, one built by analogy with a form of Ho₃Sc, in space group P6_3/mmc, lies 12 meV per atom below the crystal."]}, "run_times": {"this_property": ["Our DFT code, r²SCAN single point with Bader charges (4 atoms, 1,728 k-points, spin-polarised): 65 s on 16 vCPUs (AMD EPYC)."]}}